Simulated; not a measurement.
{"material": "amorphous Ge₄₉Sb₁₂Se₃₉", "family": "infrared chalcogenide glasses", "design": {"base": "Ge", "second": "Se", "second_percent": 39, "third": "Sb", "third_percent": 12, "fourth": null, "fourth_percent": 0}, "nominal_atomic_percent": {"Ge": 49.0, "Sb": 12.0, "Se": 39.0}, "method": "One cell of this glass, which learned potentials quenched from the melt and DFT then relaxed. One cell's values scatter about the glass's. The melts were cooled under a load, which was chosen to bring six trial glasses near their measured densities. So fast a quench leaves more disorder than a real glass has, and the composition may really crystallise or unmix. The cells were relaxed in r²SCAN+rVV10 at one k-point, without spin, first by VASP and then more tightly by our DFT code, which moved this cell's atoms by up to 0.51 Å. The density, the neighbours, the spectrum and HSE06's levels are our DFT code's, of the cells as it left them. The moduli, the formation energy and any dielectric constant are VASP's, of the cells as VASP had left them. A cell counts as relaxed if no force is over 0.15 eV/Å. A learned potential proposes how the ions follow a strain or a field, and directions in which it slides are pinned. That can leave one cell's modulus a fifth too high. The moduli are Voigt's averages, an upper bound. Neighbours are counted within 0.4 Å of the sum of their covalent radii but not across four-membered rings, and their means are over the atoms. The mean bond length averages each kind of bond's median. The formation energy is from the elements' crystals and molecules, whose runs had their own cutoff and k-meshes, with no correction. The electrons' responses are plain r²SCAN's. The spectrum is our DFT code's, of independent electrons on a 2×2×2 mesh, with the empty bands raised by HSE06's shift. Tauc's line is fitted where α is 100,000 to 400,000 per cm. The index is at 1550 nm, from that spectrum alone. The index leaves out the defects' absorption, below the Tauc gap or under 0.25 eV in r²SCAN. A nearly gapless cell's index can be a fifth from the others'. In plain r²SCAN this cell's gap is 0.28 eV at Γ, but 0.22 eV on the spectrum's mesh, so a gap at Γ overstates its band gap.", "check_against_measurements": {"summary": "Against measurements on chalcogenide films and glasses, this method's mean error, and its root-mean-square error in a change, were: density 3% low and 4% (32 cases, and 1 with no value); Young's modulus 14% low and 20% (32 cases); index 7% high and 11% (18 cases); dielectric constant κ 4% high and 24% (8 cases, and 2 with no value); Tauc gap 22% low and 29% (27 cases). Over amorphous materials of all sorts, they were 1% high and 2% for 50 bond lengths, and 1% high and 13% for 53 coordination numbers. Between like materials the Tauc gap did no better than predicting no change. There were too few cases to judge dielectric constant κ. No formation energy or thermal conductivity was compared. The check didn't have our DFT code's relaxation, spectra and levels, so the errors with those are untested.", "properties": {"density": {"bar": "met", "least_change_taken_as_resolved": "10%"}, "Young's modulus": {"bar": "missed, with an error in a change of 20%, against a bar of 13% and 44% for predicting no change", "least_change_taken_as_resolved": "22%"}, "refractive index": {"bar": "missed, with an error in a change of 11%, against a bar of 3.5% and 22% for predicting no change", "least_change_taken_as_resolved": "13%"}, "mean bond length": {"bar": "missed, with an error in a change of 2.7% among films, against a bar of 2% and 22% for predicting no change", "least_change_taken_as_resolved": "4%"}, "mean coordination number": {"bar": "missed, with an error in a change of 13% (15% among films), against a bar of 10% and 69% for predicting no change", "least_change_taken_as_resolved": "17%"}}, "failed": {"Tauc gap, between like materials": "an error in a change of 29%, against a bar of 9% and 24% for predicting no change"}}, "atoms_in_the_cell": {"Ge": 49, "Sb": 12, "Se": 39}, "density_g_per_cm3": 5.051, "youngs_modulus_gpa": null, "mean_coordination": 3.14, "mean_bond_length_angstrom": 2.512, "formation_energy_ev_per_atom": -0.039, "refractive_index": 4.472, "bulk_modulus_gpa": null, "shear_modulus_gpa": null, "hse06_gap_between_levels_at_gamma_ev": 0.468, "failures": ["It gave no response to a field. As VASP had left it, its gap in r²SCAN is under 0.25 eV, which is too narrow for a finite field."], "structure_from_the_learned_potential": {"cubic_cell_side_angstrom": 13.892, "positions_angstrom": {"Ge": [[10.953, 5.175, 1.114], [6.184, 9.369, 5.919], [4.552, 5.372, 3.325], [5.865, 3.201, 3.152], [4.147, 9.044, 2.125], [8.573, 11.492, 13.614], [8.881, 4.584, 8.505], [2.878, 10.663, 5.959], [1.291, 10.69, 1.669], [2.019, 6.26, 0.246], [4.264, 6.738, 1.25], [0.101, 13.568, 4.459], [1.167, 2.486, 1.702], [2.824, 0.757, 1.67], [9.094, 7.653, 6.692], [12.838, 10.339, 6.272], [8.259, 3.49, 2.381], [5.02, 0.92, 2.713], [7.458, 5.699, 6.054], [12.416, 11.878, 9.674], [12.77, 3.633, 4.579], [12.774, 1.527, 1.361], [4.5, 11.657, 12.528], [10.072, 0.936, 9.226], [9.1, 4.609, 4.486], [9.705, 10.228, 1.423], [1.101, 3.241, 11.706], [7.578, 2.77, 11.838], [11.454, 6.967, 6.375], [1.215, 3.333, 4.006], [11.652, 9.295, 0.268], [4.902, 9.674, 8.987], [10.077, 13.362, 13.248], [13.317, 11.125, 0.056], [2.254, 3.829, 13.851], [12.491, 7.007, 0.36], [4.301, 3.988, 10.74], [5.974, 1.178, 9.174], [5.533, 12.854, 4.15], [11.957, 13.007, 0.972], [10.465, 12.917, 10.8], [0.999, 13.368, 12.86], [4.491, 12.606, 6.442], [7.796, 1.521, 5.734], [0.293, 6.84, 12.415], [8.383, 8.097, 9.067], [2.125, 6.303, 8.613], [6.286, 11.792, 0.503], [13.691, 10.606, 11.437]], "Sb": [[13.231, 3.446, 7.235], [11.417, 5.805, 3.893], [10.703, 11.952, 3.224], [0.348, 13.794, 9.173], [11.574, 3.108, 13.44], [6.027, 6.181, 13.254], [8.572, 9.637, 11.618], [2.366, 5.603, 4.897], [4.98, 3.495, 13.274], [1.951, 9.012, 3.745], [9.068, 1.836, 0.136], [6.405, 10.361, 2.822]], "Se": [[0.784, 11.934, 6.508], [8.607, 9.697, 5.635], [11.121, 8.976, 11.835], [6.414, 0.276, 0.879], [2.714, 9.384, 8.076], [2.074, 12.666, 2.885], [3.686, 6.255, 10.572], [3.97, 0.409, 8.111], [6.189, 6.883, 4.227], [3.069, 10.037, 0.121], [6.066, 7.79, 8.048], [6.026, 3.563, 9.092], [9.775, 2.749, 5.871], [13.494, 1.263, 11.449], [5.329, 9.529, 11.292], [8.381, 5.378, 0.873], [13.746, 5.081, 10.827], [8.548, 6.107, 10.368], [3.228, 0.407, 13.256], [7.935, 0.411, 7.908], [0.392, 6.715, 2.012], [12.016, 1.101, 7.711], [8.206, 8.522, 1.943], [5.895, 2.898, 5.575], [6.121, 11.371, 7.752], [6.653, 0.519, 11.314], [8.69, 11.597, 9.941], [3.447, 4.878, 7.098], [12.379, 10.064, 3.95], [2.55, 2.581, 9.961], [13.518, 8.152, 6.899], [1.592, 1.407, 5.435], [11.752, 1.714, 3.539], [11.132, 11.087, 7.755], [7.879, 13.526, 4.361], [0.862, 8.543, 10.856], [9.809, 2.992, 10.335], [11.517, 5.28, 8.128], [1.79, 12.051, 10.908]]}}, "structure_relaxed_by_dft": {"cubic_cell_side_angstrom": 13.86, "positions_angstrom": {"Ge": [[10.798, 5.33, 1.108], [6.131, 9.187, 5.794], [4.503, 5.465, 3.413], [5.666, 3.208, 3.156], [4.198, 9.088, 2.239], [8.58, 11.503, 13.507], [8.833, 4.601, 8.515], [2.965, 10.607, 6.172], [1.153, 10.441, 1.763], [2.004, 6.187, 0.328], [4.231, 6.773, 1.331], [0.043, 13.448, 4.483], [1.184, 2.428, 1.704], [2.738, 0.599, 1.7], [9.104, 7.535, 6.657], [12.784, 10.281, 6.226], [8.048, 3.566, 2.283], [4.927, 0.858, 2.733], [7.525, 5.615, 6.048], [12.355, 11.87, 9.511], [12.85, 3.553, 4.576], [12.757, 1.525, 1.345], [4.441, 11.517, 12.525], [10.066, 0.975, 9.207], [9.072, 4.546, 4.386], [9.726, 10.192, 1.321], [1.038, 3.267, 11.641], [7.528, 2.823, 11.804], [11.454, 6.863, 6.358], [1.368, 3.259, 4.019], [11.764, 9.403, 0.216], [5.065, 9.595, 9.003], [10.065, 13.4, 13.246], [13.447, 11.315, 13.831], [2.249, 3.784, 13.79], [12.453, 7.058, 0.274], [4.272, 4.008, 10.65], [5.947, 1.151, 9.161], [5.464, 12.749, 4.16], [11.956, 12.995, 0.948], [10.497, 12.956, 10.791], [0.979, 13.294, 12.679], [4.605, 12.523, 6.522], [7.673, 1.495, 5.712], [0.391, 6.892, 12.421], [8.395, 8.154, 8.972], [2.059, 6.509, 8.668], [6.287, 11.784, 0.457], [13.368, 10.53, 11.359]], "Sb": [[13.198, 3.323, 7.26], [11.454, 5.707, 3.928], [10.681, 11.895, 3.156], [0.367, 13.756, 9.127], [11.552, 3.199, 13.489], [5.926, 6.224, 13.186], [8.548, 9.642, 11.577], [2.238, 5.785, 4.867], [4.912, 3.507, 13.22], [2.328, 8.931, 4.158], [9.041, 1.929, 0.125], [6.486, 10.369, 2.763]], "Se": [[0.802, 11.806, 6.609], [8.574, 9.542, 5.52], [11.246, 9.017, 11.712], [6.359, 0.296, 0.878], [2.779, 9.473, 8.322], [1.986, 12.507, 2.953], [3.691, 6.297, 10.586], [3.938, 0.35, 8.137], [6.295, 6.866, 4.241], [3.079, 9.952, 0.189], [6.103, 7.686, 7.982], [5.97, 3.539, 8.971], [9.691, 2.656, 5.737], [13.368, 1.346, 11.352], [5.519, 9.432, 11.32], [8.159, 5.413, 0.708], [13.7, 5.171, 10.833], [8.548, 6.152, 10.33], [3.204, 0.233, 13.264], [7.901, 0.38, 7.89], [0.271, 6.489, 1.982], [11.867, 1.041, 7.574], [8.168, 8.486, 1.762], [5.758, 2.873, 5.596], [6.235, 11.332, 7.805], [6.567, 0.561, 11.337], [8.688, 11.645, 9.957], [3.522, 5.368, 7.041], [12.396, 10.048, 3.858], [2.488, 2.674, 9.868], [13.475, 8.107, 6.914], [1.569, 1.286, 5.444], [11.851, 1.59, 3.586], [11.003, 11.089, 7.607], [7.811, 13.42, 4.404], [1.073, 8.717, 11.075], [9.766, 3.01, 10.322], [11.529, 5.18, 8.115], [1.773, 12.094, 10.711]]}}, "structure_as_vasp_had_left_it": {"cubic_cell_side_angstrom": 13.869, "positions_angstrom": {"Ge": [[10.849, 5.221, 1.143], [6.115, 9.314, 5.856], [4.478, 5.43, 3.411], [5.778, 3.269, 3.206], [4.187, 9.061, 2.142], [8.622, 11.497, 13.54], [8.716, 4.584, 8.56], [2.913, 10.62, 5.965], [1.358, 10.673, 1.646], [2.032, 6.254, 0.269], [4.272, 6.736, 1.304], [0.055, 13.525, 4.405], [1.211, 2.448, 1.697], [2.867, 0.716, 1.686], [9.116, 7.613, 6.738], [12.805, 10.294, 6.224], [8.15, 3.577, 2.347], [5.046, 0.933, 2.75], [7.51, 5.712, 6.122], [12.373, 11.85, 9.559], [12.722, 3.635, 4.589], [12.778, 1.53, 1.389], [4.567, 11.59, 12.439], [10.073, 0.963, 9.222], [9.045, 4.665, 4.448], [9.706, 10.2, 1.393], [1.046, 3.232, 11.704], [7.595, 2.719, 11.92], [11.479, 6.926, 6.408], [1.199, 3.3, 3.997], [11.691, 9.299, 0.255], [4.916, 9.614, 8.972], [10.126, 13.376, 13.2], [13.341, 11.172, 0.07], [2.271, 3.836, 13.815], [12.464, 6.987, 0.303], [4.294, 3.981, 10.666], [5.962, 1.1, 9.192], [5.513, 12.804, 4.158], [11.977, 12.997, 0.979], [10.481, 12.907, 10.76], [1.06, 13.303, 12.804], [4.537, 12.563, 6.482], [7.733, 1.52, 5.732], [0.347, 6.852, 12.386], [8.309, 8.168, 9.042], [2.049, 6.322, 8.581], [6.327, 11.792, 0.478], [13.575, 10.584, 11.379]], "Sb": [[13.188, 3.454, 7.269], [11.416, 5.842, 3.914], [10.7, 11.926, 3.199], [0.371, 13.764, 9.143], [11.651, 3.154, 13.462], [5.999, 6.264, 13.188], [8.557, 9.617, 11.651], [2.195, 5.648, 4.887], [4.968, 3.545, 13.237], [2.004, 9.025, 3.776], [9.142, 1.831, 0.2], [6.459, 10.361, 2.795]], "Se": [[0.778, 11.892, 6.488], [8.564, 9.605, 5.573], [11.184, 9.02, 11.761], [6.42, 0.306, 0.87], [2.679, 9.419, 8.107], [2.148, 12.611, 2.922], [3.637, 6.25, 10.535], [3.906, 0.299, 8.183], [6.207, 6.872, 4.273], [3.116, 9.976, 0.066], [6.045, 7.721, 7.974], [5.989, 3.503, 8.979], [9.712, 2.763, 5.812], [13.415, 1.254, 11.456], [5.38, 9.416, 11.299], [8.222, 5.289, 0.583], [13.7, 5.098, 10.81], [8.428, 6.145, 10.374], [3.278, 0.335, 13.247], [7.932, 0.364, 7.893], [0.384, 6.702, 1.996], [11.949, 1.09, 7.654], [8.187, 8.464, 1.836], [5.797, 2.881, 5.65], [6.143, 11.349, 7.792], [6.66, 0.478, 11.35], [8.699, 11.544, 9.929], [3.484, 5.065, 7.031], [12.328, 9.989, 3.887], [2.506, 2.585, 9.952], [13.536, 8.151, 6.942], [1.53, 1.376, 5.439], [11.765, 1.644, 3.601], [11.052, 11.036, 7.653], [7.864, 13.443, 4.423], [0.943, 8.597, 10.884], [9.755, 2.997, 10.351], [11.477, 5.229, 8.167], [1.795, 12.059, 10.806]]}}, "notes_on_the_results": {"why_null": "Values of youngs_modulus_gpa, bulk_modulus_gpa and shear_modulus_gpa that aren't known to be sound are left out."}, "run_times": ["melt and quench on a learned NEP in LAMMPS, and an anneal on PET-MAD-S 1.6, 6 runs (100 atoms): 762 to 1,292 s each on 4 vCPUs (AMD EPYC, Intel Xeon).", "r²SCAN+rVV10 relaxation in our DFT code, 6 runs (100 atoms): 77 to 197 s each on 8 vCPUs (AMD EPYC, Intel Xeon).", "r²SCAN optical spectrum and HSE06 levels in our DFT code, 6 runs (100 atoms): 116 to 446 s each on 16 vCPUs (AMD EPYC, Intel Xeon)."]}